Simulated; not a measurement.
{"formula": "La2TiRh4As3", "space_group": "P-4m2", "property": "electric field gradients and quadrupole couplings", "method": {"name": "r²SCAN", "program": "dft", "known_error": "In our tests on 74 crystals, 83 quadrupole couplings of various elements lay typically 10% from the measured ones, and within 25% four times in five, though small ones can be far off."}, "notes": ["The gradients are for atoms at rest. Vzz is the tensor's principal value of largest size. A coupling is the size of eQVzz/h, for the isotope's tabulated quadrupole moment Q (Stone, IAEA, INDC(NDS)-0833, 2021). A site's number counts its element's sites in the structure's order."], "caution": "Some of these results are doubtful; see the notes after them.", "values": {"sites": {"La": {"Vzz_1e21_V_per_m2": 3.33, "asymmetry": 0.5, "isotope": "139La", "quadrupole_coupling_size_MHz": 16.6, "highest_NQR_line_MHz": 3.46}, "Ti": {"Vzz_1e21_V_per_m2": 1.78, "asymmetry": 0.0, "isotope": "49Ti", "quadrupole_coupling_size_MHz": 10.7, "highest_NQR_line_MHz": 2.28}, "Rh1": {"Vzz_1e21_V_per_m2": -4.67, "asymmetry": 0.0}, "Rh2": {"Vzz_1e21_V_per_m2": -2.76, "asymmetry": 0.0}, "Rh3": {"Vzz_1e21_V_per_m2": 15.7, "asymmetry": 0.4}, "As1": {"Vzz_1e21_V_per_m2": 1.34, "asymmetry": 0.0, "Vzz_axis": "along c", "isotope": "75As", "quadrupole_coupling_size_MHz": 10.1, "highest_NQR_line_MHz": 5.05}, "As2": {"Vzz_1e21_V_per_m2": -3.09, "asymmetry": 0.0, "Vzz_axis": "along c (towards a neighbouring Rh)", "isotope": "75As", "quadrupole_coupling_size_MHz": 23.2, "highest_NQR_line_MHz": 11.6}}}, "structure": {"cell": {"a": 4.164, "c": 10.68}, "sites": [["La", "2g", 0, 0.5, 0.257], ["Ti", "1a", 0, 0, 0], ["Rh", "1c", 0.5, 0.5, 0.5], ["Rh", "1d", 0, 0, 0.5], ["Rh", "2g", 0, 0.5, 0.8666], ["As", "1b", 0.5, 0.5, 0], ["As", "2g", 0, 0.5, 0.6345]], "relaxed_in": "r²SCAN", "starting_structure": "a calculated one from the Alexandria database"}, "ground_state": {"method": "r²SCAN", "program": "dft", "energy_above_hull_meV_per_atom": 100, "magnetic_order": "none"}, "notes_on_the_results": {"notes": ["By Löwdin's projections, As1's p orbital along the axis of Vzz holds 1.23 electrons, and the two across it 1.28 each on average; As2's p orbital along the axis of Vzz holds 1.22 electrons, and the two across it 1.18 each on average. These counts move charge from anions to cations, so they compare only between sites with like neighbours, and to about 0.03 electron. In our tests an imbalance of under 0.2 electron followed the gradient poorly.", "At La, Ti, Rh1, Rh2 and Rh3, a coarser mesh of k-points may change the gradient by up to a quarter, or by 0.04 × 10²¹ V/m² where it is small."]}, "run_times": {"this_property": ["r²SCAN single point with electric field gradients (10 atoms, 2,250 k-points): 30 s on 16 vCPUs (AMD EPYC).", "r²SCAN single point with electric field gradients (10 atoms, 968 k-points): 93 s on 4 vCPUs (Intel Xeon).", "r²SCAN single point (10 atoms, 486 k-points): 2.1 min on 4 vCPUs (Intel Xeon).", "Together these used 23 vCPU-minutes."]}}